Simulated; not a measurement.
{"formula": "LaFeSi2", "space_group": "Cmcm", "property": "surface energy and work function", "of": {"face": "(1 5 0)", "termination": "Fe, with Si at 0.17 Å beneath it as cut"}, "method": {"name": "r²SCAN on a slab", "program": "dft", "known_error": "In our r²SCAN tests on four faces of Fe and Ni, work functions were 0.25 to 1.0 eV too low, and Fe's mean surface energy matched measurement; other magnets' are untested."}, "notes": ["The slab was started in the crystal's magnetic order, and no other was tried at the face.", "The surface stress is rough: in our test on one face of a metal, it went from 0.8 to 1.9 N/m with the mesh and the thickness.", "The moments are sizes, for each element's outermost atoms, however deep those lie. Each is within a sphere whose radius is about 0.4 of its atom's shortest bond, so a change in that bond at the face changes the value by that alone.", "The cut breaks 17.9 La–Si (3.15 to 3.26 Å), 10.8 La–Fe (3.23 to 3.27 Å), 3.6 Fe–Si (2.40 Å), 3.6 Si–Si (2.54 Å) and 1.8 Fe–Fe (2.91 Å) bonds per nm², for the two new faces together.", "The slab is bare and stoichiometric. A learned potential (PET-OMat) chose its cut and starting positions, from which r²SCAN relaxed it. A reconstruction may have been missed, and no other thickness was tried.", "The remaining notes are on the crystal's structure and ground state.", "r²SCAN puts the magnetic metals Cr, Fe and Co too low in energy beside many of their compounds, so one that has been made can seem unstable, most of all where that element is among its competing phases.", "r²SCAN can give a metal moments that are too large, or that the real one lacks, and can choose the wrong order."], "caution": "The crystal's structure or ground state is in some doubt; see the notes after the results.", "values": {"surface_energy_J_per_m2": 1.09, "work_function_eV": 3.64, "tensile_surface_stress_averaged_over_directions_N_per_m": 0.2, "outer_atoms_move_out_from_slab_middle_A": {"Fe": -0.36}, "moment_within_spheres_of_topmost_atoms_μB": {"Fe": 2.53}, "their_moment_within_spheres_in_the_crystal_μB": {"Fe": 2.28}}, "structure": {"cell": {"a": 4.224, "b": 17.22, "c": 4.091}, "sites": [["La", "4c", 0, 0.1051, 0.25], ["Fe", "4c", 0, 0.7498, 0.25], ["Si", "4c", 0, 0.3158, 0.25], ["Si", "4c", 0, 0.4632, 0.25]], "relaxed_in": "r²SCAN", "starting_structure": "a calculated one from the Materials Project", "slab": {"atoms": 64, "thickness_A": 10.7, "surface_cell": {"a": 8.18, "b": 13.62, "gamma": 90.6}}}, "ground_state": {"method": "r²SCAN", "program": "dft", "energy_above_hull_meV_per_atom": 3, "magnetic_order": "antiferromagnetic"}, "notes_on_the_results": {"notes": ["The remaining notes are on the crystal's structure and ground state.", "In its magnetic order, a distortion strains the crystal by up to 0.8%, which is averaged out in the structure that is given."]}, "run_times": {"this_property": ["The learned potential PET-OMat, first guess at the structure, which DFT may not use (16 atoms): 8 s on 4 vCPUs (AMD EPYC).", "The learned potential PET-OMat, screening and relaxations of candidate slabs, 4 runs: from 35 s (at most 96 atoms, 1 face) to 4.1 min (at most 96 atoms, 13 faces) on 16 vCPUs (AMD EPYC), summing to 6.6 min.", "r²SCAN relaxation in a fixed cell, 4 runs (spin-polarised, cell with vacuum): from 2.2 min (64 atoms, 15 k-points, 7 steps) to 7.5 min (64 atoms, 28 k-points, 6 steps) on 16 vCPUs (AMD EPYC), summing to 16 min.", "r²SCAN single point, 8 runs (spin-polarised): from 91 s (16 atoms, 700 k-points) to 15 min (80 atoms, 28 k-points, cell with vacuum) on 16 vCPUs (AMD EPYC), summing to 40 min.", "Together these used 17 vCPU-hours.", "These runs were for 4 cuts of its faces together."]}}